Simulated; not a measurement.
{"formula": "GdNiSb2", "space_group": "P4/nmm", "property": "Mössbauer parameters", "of": {"nucleus": "155Gd"}, "method": {"name": "r²SCAN", "program": "dft", "known_error": "In our tests its isomer shifts missed 17 measured ones by 0.02 mm/s on average, of a range of 0.7."}, "notes": ["The parameters are for atoms at rest. Velocities are for the γ ray of 86.5 keV. The coupling is eQVzz, for the ground level's tabulated quadrupole moment Q of +1270 mb (Stone, IAEA, INDC(NDS)-0833, 2021).", "The isomer shift is against a source in SmPd₃, from the density at the nucleus by a straight line that is fitted to the measured shifts of 17 sites. Thirteen of those sites are in closely related silicides, and none is in an oxide. In our tests on three metals, Vzz was 0.4 to 1.6 times the measured one.", "Spin–orbit coupling is left out, which can move the gradients at and beside Gd and Sb. In our tests it moved some heavy elements' by next to nothing, and Bi's in Bi₂Se₃ by over half.", "The gradients are those of the magnetic state, whose order, uneven filling of the orbitals or slight distortion can give a site a gradient or an asymmetry that the structure's symmetry forbids.", "The remaining notes are on the crystal's structure and ground state.", "r²SCAN can choose the wrong magnetic order in a metal."], "structure": {"origin_choice": 2, "cell": {"a": 4.348, "c": 9.557}, "sites": [["Gd", "2c", 0.25, 0.25, 0.2396], ["Ni", "2a", 0.75, 0.25, 0], ["Sb", "2b", 0.75, 0.25, 0.5], ["Sb", "2c", 0.25, 0.25, 0.8646]], "relaxed_in": "r²SCAN", "starting_structure": "a calculated one from the Open Quantum Materials Database"}, "values": {"sites": {"Gd": {"isomer_shift_mm_per_s": 0.63, "quadrupole_coupling_mm_per_s": -1.63, "Vzz_1e21_V_per_m2": -3.71, "asymmetry": 0, "Vzz_axis": "along c"}}}, "ground_state": {"method": "r²SCAN", "program": "dft", "energy_above_hull_meV_per_atom": 54, "magnetic_order": "antiferromagnetic"}, "notes_on_the_results": {"notes": ["No hyperfine field is given, since in our tests at Eu and Gd its contact part was 3 to 8 times the whole measured field."]}, "run_times": {"this_property": ["r²SCAN single point with electric field gradients, 2 runs (8 atoms, spin-polarised): 53 s (1,024 k-points) and 1.9 min (2,250 k-points) on 16 vCPUs (AMD EPYC)."]}}